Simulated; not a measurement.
{"film": "amorphous In–Ga–Zn oxide (In:Ga:Zn = 3:1:1)", "defect": "an oxygen vacancy", "series": "Oxygen vacancies in amorphous In–Ga–Zn oxide (In:Ga:Zn = 3:1:1), from site to site", "method": "Plane-wave PAW DFT in our DFT code, at the one k-point (¼, ¼, ¼) and at the film's own fixed lattice. r²SCAN found the structures, with the middle of a smooth cutoff at 330 eV in the searches and then at 540 eV. HSE06, DD-PBE0 and HISS are single points at those structures, at 510 eV. DD-PBE0 has 1/ε∞ = 0.26 of exact exchange, by the film's calculated ε∞, and HISS is a double range-separated hybrid. An even number of electrons was relaxed without spin, and then tested for a lower magnetic state in r²SCAN, but in the hybrids only at saddles with a narrow gap. \"HSE06, relaxed\" is no single point, but has each structure converged again in HSE06. At each charge DFT relaxed starting structures about the site, and for a full shell that stayed there a learned potential proposed more. The lowest form at the site was taken, which needn't be the lowest in the cell. Where hops were searched, it then settled, step by step, into any lower minimum that it reaches with its electrons kept, either over less than 0.2 eV or, if that minimum is no hop away, by a way no higher than its lowest hop. Values are for the settled form unless they say otherwise. A vacancy lies at that O site of the perfect film which is left over when all O are matched to those by the least movement, so it can move while trapped electrons stay on some of the same metals. An ionised one often settles at another site, and its main level then includes that move. Annealing, which wasn't done, would let an ionised one find lower sites and the glass close up further about it, and so raise its levels. A formation energy has the Fermi level at the conduction edge, counts O from ½O₂ and H from ½H₂ at rest, and has Kumagai and Oba's correction for a charge's images. A level (q/q′) is the Fermi level at which those charges tie. Levels are counted from the same method's conduction edge in the perfect cell, with its atoms at rest, so a negative one is in the gap and a positive one in the band. That edge is at Γ, from a 2×2×2 mesh. Electrons that spread over more than a quarter of the atoms are the band's, and give no value. Atoms' shares and charges, lengths and harmonic wavenumbers are r²SCAN's. A free energy adds the ideal gas and three modes for each atom that comes or goes, and no other change in the film's vibrations or edges. To see whether the glass itself had relaxed, each full shell's form was undone, with any missing O put back in the best of up to 25 holes. A form one hop away wasn't, and may include such a gain. It's the end of one of the lowest few hops, and others may end lower. In, Ga and Zn count as bonded to O within 2.65, 2.35 and 2.5 Å, and to H within 2.45, 2.2 and 2.25. A bond to O is broken or made if it passes that by 0.15 Å on both sides. Coordinates are in Å from the O, the vacant site, the H or the middle of two H.", "film's_making": "The film is modelled by 8 cubic, periodic and stoichiometric cells of 168 atoms, with no surface and no hydrogen of their own. A learned potential cooled each from a melt, at 10 K/ps from 1,900 to 700 K, at no pressure. r²SCAN relaxed the cells to zero pressure, though a cube keeps a shear stress of about 1 GPa, and aged them: it put a vacancy (neutral, and +2) or a proton at each O, or a hydride beside each metal atom, relaxed, undid that and relaxed again, and kept any form that was over 0.04 eV lower with no O–O or metal–metal bond. A wider search can still find lower ones. A sputtered or ALD film isn't made so, and its structure may differ.", "known_errors": "At 34 sites r²SCAN's search was repeated with twice the effort and another seed. Of their 60 forms, 49 kept their energy within 0.05 eV. Seven came out lower, by up to 0.4 eV (about 30% of r²SCAN's gap), and four higher, by up to 0.75. Forms in five compositions were relaxed again in cells eight times as large, in r²SCAN at the lower cutoff and with no new search. Some bare vacancies then gave their electrons to the band, and fell by 0.4 to 1.5 eV (30% of r²SCAN's gap or more), so the small cell can hold forms that a film wouldn't. They were all three neutral ones whose filled level lay within 0.3 eV of the conduction edge, three of 13 from there to 0.7, and seven of nine at +1 within 0.6, but none of 13 deeper forms. With electrons kept at the defect, 39 levels moved by 0.05 eV (root mean square; 4% of that gap), and 81 formation energies by 0.06, but 20 others, in which more than five atoms move over 0.5 Å, by 0.18 (15%). At the same structures, 16 r²SCAN levels differed in VASP by 0.04 eV, and 40 formation energies by 0.07 (root mean squares; 3 and 5% of the gap). From each method's conduction edge, 29 levels lay on average 0.57 eV higher in r²SCAN than in the RPA with G₀W₀'s edge, and 0.40 higher in HSE06 (19 and 14% of G₀W₀'s gap). DD-PBE0's and HISS's differed from the RPA's by 2 and 5% of it (root mean squares), though their gaps are 17% wider. Where the ionised vacancy barely stays at its site, how far it settles depends on the search. ", "lab_check": "We found no measured thermodynamic level or formation energy of this defect in an amorphous film, so those and their trends with composition are unchecked. In crystalline ZnO, each method makes the vacancy deep, with no stable +1 charge, as is observed. Its filled level's depth there was 32% (1.0 eV) less than its absorption peak's energy in HSE06, which misses our bar of 0.8 eV, and 9 to 11% less in DD-PBE0 and HISS. With no bar set, 53 neutral vacancies' filled levels in amorphous InGaZnO₄ were compared with the mean optical depths of states in two sorts of transistor, which were put down to vacancies only by comparison with DFT. On average HSE06's were 17 and 31% too shallow, DD-PBE0's 36 and 13% too deep, and HISS's within 15%. HSE06's gap of amorphous InGaZnO₄ is 21% under measured ones, and DD-PBE0's and HISS's are 8 to 9% over.", "cell": {"atoms": "In42 Ga14 Zn14 O98", "side_Å": 13.01, "film's_density_g/cm³": 6.27}, "site": "cell 4, site 93 (In3Ga), an O that was chosen at random, apart from its cell's others", "that_O_in_the_perfect_film": {"its_metals_(and_how_many_O_each_has)": "Ga at 1.86 Å (4 O), In at 2.08 Å (5 O), In at 2.34 Å (6 O), In at 2.57 Å (6 O)", "Bader_charge_e": -1.31, "electron's_potential_energy_over_the_mean_at_O_eV": -0.03, "atoms_within_3.5_Å_xyz": "O 0.00 0.00 0.00; Ga 0.45 0.69 -1.67; In 1.64 0.12 1.27; In -1.97 0.36 1.21; In -0.18 -2.54 0.31; O -1.15 -1.47 1.78; O 0.00 2.46 -1.55; O -0.52 -0.38 -2.86; O 1.60 -2.10 1.55; O 1.80 2.38 0.69; O 2.13 0.11 -2.34; O -2.01 2.38 0.74; O 1.35 -2.75 -1.23; O 3.35 -0.52 0.29; O -3.40 -0.09 -0.33; O -1.80 -2.74 -1.08"}, "cell's_gap_eV": {"r²SCAN": 1.3, "HSE06": 2.39, "DD-PBE0": 3.17, "HISS": 3.3, "HSE06, relaxed": 2.48}, "calculated_static_permittivity_in_the_correction": 13.9, "charges": [{"charge": "+2", "starting_structures": "29, of which 6 went to another place or bonding", "has_settled_at_another_O_site": {"its_metals_(and_how_many_O_each_has)": "In at 2.02 Å (5 O), In at 2.06 Å (6 O), In at 2.09 Å (6 O)", "Bader_charge_e": -1.26, "electron's_potential_energy_over_the_mean_at_O_eV": 0.31}, "from_the_chosen_site_Å": 2.58, "film's_change": {"furthest_move": "O by 2.40 Å", "move_over_0.5_Å": "2 O, 1 Zn and 1 In", "bonds_broken": "2 In–O and 2 Zn–O", "bonds_made": "1 In–O, 1 Ga–O and 1 Zn–O"}, "atoms_within_3.5_Å_xyz": "O 1.81 -0.25 0.13; In -1.13 -0.97 1.48; In 1.04 -1.10 -1.58; O -2.04 0.78 0.60; In -0.87 2.08 -0.57; O 0.92 1.51 -1.65; O 0.48 -2.20 1.65; O -0.67 -1.16 -2.78; In 2.65 1.69 -0.43; O -0.40 2.70 1.74; In 2.39 -1.29 1.83; O -0.99 0.22 3.19; O -2.24 1.46 -2.08; Zn 1.11 1.79 2.78", "formation_energy_eV": {"r²SCAN": 2.59, "HSE06": 2.76, "DD-PBE0": 3.47, "HISS": 3.86, "HSE06, relaxed": 2.84}, "of_which_the_images'_correction_in_r²SCAN_eV": 0.4, "formation_energy_at_the_chosen_site,_before_it_settles_eV": {"r²SCAN": 3.25, "HSE06": 3.47, "DD-PBE0": 4.18, "HISS": 4.61, "HSE06, relaxed": 3.56}}, {"charge": "+1", "starting_structures": "4, of which 3 gave electrons to the conduction band", "trapped_electrons": {"of_the_highest_filled_level": "In with 4 O has 20% (and gains 0.37 e), Ga with 3 O has 16% (and gains 0.31 e)", "closest_of_those_metals": "In–Ga at 3.11 Å, against 3.22 in the perfect film"}, "film's_change": {"furthest_move": "O by 0.36 Å"}, "trapped_electrons'_Kohn–Sham_level_eV": {"r²SCAN": -0.74, "HSE06": -1.29, "DD-PBE0": -2.02, "HISS": -1.89, "HSE06, relaxed": -1.3}, "formation_energy_eV": {"r²SCAN": 3.85, "HSE06": 3.94, "DD-PBE0": 4.31, "HISS": 4.78, "HSE06, relaxed": 3.98}, "of_which_the_images'_correction_in_r²SCAN_eV": 0.11}, {"charge": "0", "starting_structures": "35, of which 2 went to another place or bonding and 1 gave electrons to the conduction band", "trapped_electrons": {"of_the_highest_filled_level": "In with 4 O has 18% (and gains 0.60 e), Ga with 3 O has 17% (and gains 0.53 e)", "closest_of_those_metals": "In–Ga at 2.71 Å, against 3.22 in the perfect film"}, "film's_change": {"furthest_move": "In by 0.38 Å"}, "atoms_within_3.5_Å_xyz": "In 1.33 0.08 1.04; Ga 0.55 0.60 -1.50; O -1.10 -1.26 1.64; In -2.16 0.52 1.39; In -0.24 -2.72 0.38; O -0.45 -0.41 -2.74; O -0.05 2.37 -1.51; O 1.51 -2.18 1.52; O 1.80 2.51 0.69; O 2.21 0.07 -2.34; O -2.02 2.45 0.75; O 1.29 -2.77 -1.21; O 3.24 -0.52 0.36; O 1.35 0.88 3.01; O -3.42 -0.07 -0.26; O -1.82 -2.77 -1.04", "trapped_electrons'_Kohn–Sham_level_eV": {"r²SCAN": -0.74, "HSE06": -1.32, "DD-PBE0": -2.05, "HISS": -1.88, "HSE06, relaxed": -1.43}, "formation_energy_eV": {"r²SCAN": 3.45, "HSE06": 3.22, "DD-PBE0": 3.26, "HISS": 3.63, "HSE06, relaxed": 3.23}}], "level_(+2/0)_from_the_conduction_edge_eV": {"r²SCAN": 0.43, "HSE06": 0.23, "DD-PBE0": -0.11, "HISS": -0.12, "HSE06, relaxed": 0.2}, "stable_charge_at_the_conduction_edge,_before_any_hop": {"r²SCAN": "+2", "HSE06": "+2", "DD-PBE0": "0", "HISS": "0", "HSE06, relaxed": "+2"}, "those_methods_agree_on_it": false, "levels_with_every_charge_at_the_chosen_site_eV": {"(+2/0)": {"r²SCAN": 0.1, "HSE06": -0.12, "DD-PBE0": -0.46, "HISS": -0.49, "HSE06, relaxed": -0.16}, "(+2/+1)": {"r²SCAN": 0.6, "HSE06": 0.47, "DD-PBE0": 0.14, "HISS": 0.17, "HSE06, relaxed": 0.42}, "(+1/0)": {"r²SCAN": -0.4, "HSE06": -0.71, "DD-PBE0": -1.06, "HISS": -1.15, "HSE06, relaxed": -0.75}}, "correlation_energy_U_there,_the_second_electron's_level_less_the_first's_eV": {"r²SCAN": -1.0, "HSE06": -1.18, "DD-PBE0": -1.2, "HISS": -1.32, "HSE06, relaxed": -1.17}, "repeats": [{"method": "Exact exchange with RPA correlation in our DFT code, on r²SCAN's orbitals, with a screening cutoff of 200 eV and at the same k-point and structures. The program warns of so coarse a mesh, but in one InGaZnO₄ cell a 2×2×2 one moved a level and two barriers by under 0.01 eV (about 1% of a barrier). The gap and the edge are G₀W₀'s, on r²SCAN, with a 2×2×2 mesh and a screening cutoff of 100 eV, and the images' correction is r²SCAN's.", "cell's_gap_eV": 2.7, "level_(+2/0)_from_the_conduction_edge_eV": -0.11}], "note_on_the_runs": "A run of rough relaxations has up to four, with the time of all and the steps of the longest.", "run_times": ["rough r²SCAN relaxations of a search, in our DFT code, 35 runs (167 to 168 atoms): 47 to 802 s each on 8 vCPUs (AMD EPYC, Intel Xeon).", "relaxations with a learned potential, and not DFT, 2 runs (167 atoms): 6 to 7 s each on one shared H100.", "r²SCAN relaxation and single point, in our DFT code, 4 runs (167 atoms): 156 to 338 s each on 8 vCPUs (AMD EPYC).", "single points in HSE06, DD-PBE0, HISS, with the search for lower states, in our DFT code, 5 runs (167 to 168 atoms): 38 to 130 s each on one H200.", "HSE06 relaxation and single point, in our DFT code, 5 runs (167 to 168 atoms): 20 to 59 s each on one H200.", "rough r²SCAN relaxations of a search, in our DFT code (167 atoms): 309 s on 4 vCPUs (AMD EPYC).", "the molecule O₂ in each method, in our DFT code (2 atoms): 46 s on one H200.", "r²SCAN force constants by finite differences, in our DFT code (168 atoms): 279 s on 8 vCPUs (Intel Xeon).", "single point with r²SCAN, then GW, in our DFT code (168 atoms): 37 s on one H200.", "single point with r²SCAN, then the RPA, in our DFT code, 2 runs (167 atoms): 87 to 89 s each on one H200.", "rough r²SCAN relaxations of a search, in our DFT code (168 atoms): 7 s on one H200.", "r²SCAN relaxation and single point, in our DFT code (168 atoms): 14 s on one H200.", "single points in r²SCAN, HSE06, DD-PBE0, HISS, with the search for lower states, in our DFT code (168 atoms): 146 s on one H200.", "single points in HSE06, with the search for lower states, in our DFT code (168 atoms): 36 s on one H200."]}